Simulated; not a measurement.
{"formula": "CoPt3", "space_group": "Pm-3m", "property": "the elastic constants, and the bulk, shear and Young's moduli", "method": {"name": "small strains, starting from the crystal as relaxed in BLYP", "program": "our DFT code", "run_in": "BLYP", "as_run": ["Our DFT code strained the relaxed crystal, in BLYP."], "in_general": "The cell is strained slightly along each independent direction, its atoms are relaxed, and the elastic constants are read from the stresses, in the ground state's own method and magnetic order. The moduli are Hill's means for a dense polycrystal at 0 K. They say how a perfect crystal gives at first, and nothing of when it yields or breaks. Our DFT code, VASP or ABINIT gives the forces and stresses, and our own scripts fit the constants to them. Outside our DFT code they also relax the atoms, and they correct VASP's stress for its cutoff."}, "notes": ["Our DFT code strained the relaxed crystal, in BLYP."], "values": {"bulk_modulus_in_GPa": 189, "shear_modulus_in_GPa": 65, "Young's_modulus_in_GPa": 175}, "structure": {"cell": {"a": 3.963}, "sites": [["Co", "1a", 0, 0, 0], ["Pt", "3c", 0, 0.5, 0.5]], "relaxed_in": "BLYP", "starting_structure": "a measured one from the Crystallography Open Database"}, "notes_on_the_results": {"notes": ["Elastic constants in GPa (atoms relaxed under strains of about 2%, averaged over magnetic domains): C₁₁ = 259, C₁₂ = 155, C₄₄ = 75.8.", "A polycrystal, by Hill's mean: bulk modulus 189 GPa, shear modulus 65.2 GPa, Young's modulus 175 GPa, Poisson's ratio 0.35."]}, "run_times": {"this_calculation": ["Our DFT code, BLYP relaxation in a fixed cell for the elastic constants, 5 runs (8 atoms, 2,601 k-points, spin-polarised, 1 step): 22 to 92 s each on 16 vCPUs (Intel Xeon), summing to 4.8 min."]}}